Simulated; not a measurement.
{"formula": "Sr6HoSc(BO3)6", "space_group": "R-3", "property": "orbital make-up of the electronic states", "method": {"name": "r²SCAN, with Löwdin's projections of the states", "program": "our DFT code", "known_error": "In our tests on 61 crystals, our DFT code and VASP agreed within 0.05 eV on a centre and 1 point on a share nine times in ten, but another choice of orbitals often changes a share by 10 to 60% of itself, and typically moves a centre by 0.1 eV, or by 0.3 for an early metal's d and 0.7 for a metal's p."}, "notes": ["Our DFT code projects the states on free atoms' orbitals, made orthogonal by Löwdin's method, and our own script averages over energy, so counts and shares are approximate.", "A shell's centre is the mean energy of the middle 80% of its filled states, over all its element's atoms, and its marks are the means around their 10% and 90% points. Its count includes its share of the bonds, so a formally empty shell has one too.", "What a shell has below the lowest energy that is counted, as in the 2s bands of N, O and F, is left out, so its count can be short.", "Energies are from the valence-band top, and states are counted down to −12 eV. A shell may have gaps between its marks, so its centre is a mean and needn't be a level. Weight in a distant band can pull a mark far out, and the centre too.", "The shares of the highest filled and the lowest empty state are means over any states that are degenerate with them. Those within 0.3 eV can differ, since a flatter band nearby can outweigh that state.", "The rest of the states lies in shells that aren't named, such as most elements' outer s, or in no orbital, as between the atoms. Most metals' empty p shells aren't projected on, so their neighbours' counts and shares take in part of that weight.", "The empty d shell of Sr is projected on for the shares, and not for the counts.", "The d shells of Sr, Ho and Sc are wide enough to take in part of the neighbours' states, so their weight in the filled states can be too high.", "The remaining notes are on the crystal's structure and ground state.", "Ho is calculated as trivalent, with its 4f electrons held in the core, so their moment and levels are left out. Its PAW file is pslibrary's, regenerated with an added f projector that was set by agreement with VASP.", "The gap in r²SCAN is usually too narrow, but the 4f levels that are left out, above all Pr's and Tb's, can really lie inside a wide gap, and make the real one narrower still."], "values": {"filled_shells": {"Ho 5d": {"electrons_per_atom": 1.2, "centre_eV": -3.11, "lower_mark_eV": -5.4, "upper_mark_eV": -1.0}, "Sc 3d": {"electrons_per_atom": 1.2, "centre_eV": -3.24, "lower_mark_eV": -5.6, "upper_mark_eV": -1.1}, "B 2p": {"electrons_per_atom": 1.0, "centre_eV": -4.04, "lower_mark_eV": -4.7, "upper_mark_eV": -3.0}, "O 2p": {"electrons_per_atom": 5.1, "centre_eV": -2.34, "lower_mark_eV": -5.0, "upper_mark_eV": -0.5}}, "shares_within_0.3_eV_of_the_valence_band_top_percent": {"O 2p": 95, "Sr 4d": 3, "the rest": 2}, "shares_within_0.3_eV_of_the_conduction_band_bottom_percent": {"Sc 3d": 78, "O 2p": 8, "Sr 4d": 6, "B 2p": 3, "Ho 5d": 1, "the rest": 4}, "shares_of_the_highest_filled_state_percent": {"O 2p": 96, "Sr 4d": 2, "the rest": 2}, "shares_of_the_lowest_empty_state_percent": {"Sc 3d": 62, "O 2p": 4, "Sr 4d": 3, "Ho 5d": 1, "B 2p": 1, "the rest": 29}}, "structure": {"cell": {"a": 12.239, "c": 9.258}, "sites": [["Sr", "18f", 0.0425, 0.4698, 0.3092], ["Ho", "3a", 0, 0, 0], ["Sc", "3b", 0, 0, 0.5], ["B", "18f", 0.0574, 0.1965, 0.2379], ["O", "18f", 0.003, 0.2631, 0.1893], ["O", "18f", 0.0375, 0.8744, 0.1462], ["O", "18f", 0.0499, 0.164, 0.3825]], "relaxed_in": "r²SCAN", "starting_structure": "a calculated one from the Open Quantum Materials Database"}, "ground_state": {"method": "r²SCAN", "program": "our DFT code", "energy_above_hull_meV_per_atom": 0, "magnetic_order_without_4f_moments": "none"}, "run_times": {"this_property": ["Our DFT code, r²SCAN single point with density of states, 2 runs (32 atoms, 4×4×4 k-mesh, 8×8×8 k-mesh for the density of states): 48 to 58 s each on 16 vCPUs (AMD EPYC).", "Of these, the runs added for the analysis of the shells (methods run: r²SCAN) used 13 vCPU-minutes.", "Of these, the runs added for the analysis of the band edges (methods run: r²SCAN) used 15 vCPU-minutes.", "A calculation may also rest on runs that weren't added for it."]}}